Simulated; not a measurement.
{"formula": "CaMg(AsO4)F", "space_group": "C2/c", "property": "quasiparticle band gap", "method": {"name": "G₀W₀ from r²SCAN, without phonons or spin–orbit coupling, but for the values that name the coupling", "program": "dft", "known_error": "In our tests on 11 crystals to which it gave over 7 eV, G₀W₀ from r²SCAN missed the measured band gap by 0.45 eV on average and by up to 0.9, and was too wide in all five oxides and too narrow in three of four fluorides."}, "notes": ["For the gap with spin–orbit coupling, each band edge is moved as the coupling moves it in r²SCAN.", "Excitons absorb light below this gap: by some tens of meV in a covalent semiconductor, by up to several tenths of an eV in an oxide, and by 1 to 4 eV where molecular ions or separate groups, such as NO₂⁻ or VO₄³⁻, hold them.", "The DFT code gives the quasiparticle levels, and our own scripts extrapolate them in plane waves and k-points and interpolate them onto a denser mesh of k-points."], "structure": {"cell": {"a": 6.698, "b": 8.944, "c": 7.066, "beta": 113.42}, "sites": [["Ca", "4e", 0, 0.3322, 0.25], ["Mg", "4a", 0, 0, 0], ["As", "4e", 0, 0.6787, 0.25], ["O", "8f", 0.1133, 0.2152, 0.6203], ["O", "8f", 0.179, 0.438, 0.9231], ["F", "4e", 0, 0.0818, 0.25]], "relaxed_in": "r²SCAN", "starting_structure": "a calculated one from the Materials Project"}, "values": {"band_gap_eV": 7.78, "gap_type": "direct", "valence_top_at": "Γ", "conduction_bottom_at": "Γ", "least_direct_gap_eV": 7.78, "numerical_error_eV": 0.07, "quasiparticle_weight_at_valence_top": 0.8, "quasiparticle_weight_at_conduction_bottom": 0.85, "gap_between_the_same_states_in_r²SCAN_eV": 5.11, "gap_between_the_same_states_with_bare_exchange_eV": 15.3, "band_gap_with_spin_orbit_eV": 7.78, "least_direct_gap_with_spin_orbit_eV": 7.78}, "ground_state": {"method": "r²SCAN", "program": "dft", "energy_above_hull_meV_per_atom": 0, "band_gap_eV": 5.11, "magnetic_order": "none"}, "notes_on_the_results": {"notes": ["On 40 k-points, with the screening and the empty bands cut off at 100 eV, G₀W₀'s gap is an unconverged 7.44 eV. Extrapolating the mesh, from 18 and 40 points, changes that by −0.01 eV. Extrapolating the basis, by runs with harder PAW files and cutoffs of up to 260 eV on a coarser mesh, and by a remainder that is fitted to higher cutoffs in small cells, changes it by +0.35 eV. The numerical error is about ±0.07 eV, mostly from the basis.", "Leaving out phonons usually makes so wide a gap wider than the real one, but G₀W₀ itself can fall short here, and the two errors then partly cancel: against measured gaps with the phonons' narrowing removed, G₀W₀ from r²SCAN was 0.3 eV too narrow in MgO and 0.9 in LiF.", "Spin–orbit coupling changes r²SCAN's gap by under 0.02 eV.", "The remaining notes are on the crystal's structure and ground state.", "The crystal's relaxation began in space group Cc with 16 atoms in the primitive cell, and ended within 0.03 Å of the higher symmetry of space group C2/c."]}, "run_times": {"this_property": ["G₀W₀@r²SCAN quasiparticle energies with their ground state, 4 runs (16 atoms): from 8 s (3 k-points, 507 bands, 100 eV screening cutoff) to 25 s (3 k-points, 1,001 bands, 165 eV screening cutoff) on 4 vCPUs (AMD EPYC), summing to 76 s.", "G₀W₀@r²SCAN quasiparticle energies with their ground state, 2 runs (16 atoms): 18 s (3 k-points, 1,915 bands, 260 eV screening cutoff) and 24 s (40 k-points, 507 bands, 100 eV screening cutoff) on 16 vCPUs (AMD EPYC).", "r²SCAN single point with band energies (16 atoms, 48 k-points, bands at 19 k-points): 10 s on 4 vCPUs (AMD EPYC).", "r²SCAN+SOC single point with band energies (16 atoms, 48 k-points, with a search for the band edges over many further k-points): 12 s on 16 vCPUs (AMD EPYC).", "Together these used 20 vCPU-minutes."]}}